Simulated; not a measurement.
{"formula": "LiCa3Sb2H", "space_group": "Pnma", "property": "relaxed structure and formation energy", "method": {"name": "r²SCAN", "program": "dft", "known_error": "On compounds other than oxides and halides in our tests, it missed measured formation enthalpies by 0.06 eV per atom and volumes by 1.6% on average. Its competing phases and elements may have used any of our builds. Put on one zero, their energies agreed within 0.13 meV per atom in nine of ten, but about one magnetic run in fifty ended in another state."}, "notes": ["A learned potential took the relaxation's first steps, and DFT finished it. No distortion of lower symmetry was looked for, except any that an order of spins or orbitals brings, so the crystal may be unstable against one.", "The values with spin–orbit coupling rest on a further run, with no atom moved. All the others leave it out.", "The hull is built from a list of measured and predicted phases of these elements, in the same method. Most of those were relaxed by a learned potential and then loosely by DFT, which in a few left the potential's cell as it was.", "A label such as Ca1 counts that element's sites, in the structure's order.", "The formation energy is relative to bcc Li, fcc Ca, rhombohedral Sb and H₂ molecules.", "Our list of phases has no other structure of this formula, so none was compared.", "The gap in r²SCAN is typically 20 to 30% too narrow, by our tests."], "values": {"formation_energy_eV_per_atom": -1.086, "energy_above_hull_meV_per_atom": 4, "cohesive_energy_eV_per_atom": 3.27, "band_gap_eV": 1.43, "gap_is_direct": false, "least_direct_gap_eV": 1.78, "density_g_per_cm3": 3.66, "volume_Å3_per_atom": 24.1, "magnetic_order": "none", "formation_energy_with_spin_orbit_eV_per_atom": -1.086, "band_gap_with_spin_orbit_eV": 1.35, "least_direct_gap_with_spin_orbit_eV": 1.7, "dimensions_of_bonding": 3, "is_polar": false, "nearest_neighbours_Å": {"Li–H": 2.13, "Ca–H": 2.4, "Li–Sb": 2.71}, "neighbours": {"Li": "1 H at 2.13 Å and 3 Sb at 2.71 Å [LiHSb₃, with angles of 90, 99, 113 and 122°]", "Ca1": "1 H at 2.40 Å, 1 Li at 3.05 Å and 5 Sb (2 at 3.20, 1 at 3.25 and 2 at 3.38 Å)", "Ca2": "2 H at 2.49 Å (131° apart), 2 Li at 3.03 Å and 4 Sb (1 at 3.14, 1 at 3.24 and 2 at 3.36 Å) [1 more Sb at 3.90 Å]", "Ca3": "1 H at 2.47 Å and 5 Sb (4 at 3.25 and 1 at 3.31 Å)", "Sb1": "1 Li at 2.71 Å and 7 Ca (2 at 3.20, 3 at 3.25 and 2 at 3.36 Å) [1 more Ca at 3.90 Å]", "Sb2": "2 Li at 2.71 Å (113° apart) and 7 Ca at 3.14 to 3.38 Å", "H": "1 Li at 2.13 Å and 4 Ca (1 at 2.40, 1 at 2.47 and 2 at 2.49 Å) [HLiCa₄ trigonal bipyramid]"}, "shortest_distances_of_other_pairs_Å": {"Ca–Ca": 3.71}, "lowest_mixture_of_other_formulas": [{"formula": "Ca5Sb3H", "space_group": "Pnma", "share_of_atoms": 0.429, "formation_energy_eV_per_atom": -1.207, "structure_is_from": "our own calculations"}, {"formula": "LiCaSb", "space_group": "Pnma", "share_of_atoms": 0.429, "formation_energy_eV_per_atom": -1.113, "structure_is_from": "the Materials Project"}, {"formula": "CaH2", "space_group": "Pnma", "share_of_atoms": 0.143, "formation_energy_eV_per_atom": -0.673, "structure_is_from": "the Materials Project"}], "energy_above_that_mixture_meV_per_atom": 4}, "structure": {"cell": {"a": 12.07, "b": 4.535, "c": 12.326}, "sites": [["Li", "4c", 0.1322, 0.25, 0.1384], ["Ca", "4c", 0.0597, 0.25, 0.3758], ["Ca", "4c", 0.2186, 0.25, 0.7112], ["Ca", "4c", 0.361, 0.25, 0.4369], ["Sb", "4c", 0.3162, 0.25, 0.0126], ["Sb", "4c", 0.4848, 0.25, 0.6767], ["H", "4c", 0.2327, 0.25, 0.2805]], "relaxed_in": "r²SCAN", "before_relaxation": {"source": "a guess, made by putting other elements into another crystal's structure, and relaxing or resizing it with learned potentials", "space_group": "Pnma", "cell": {"a": 12.075, "b": 4.539, "c": 12.39}, "sites": [["Li", "4c", 0.1309, 0.25, 0.1355], ["Ca", "4c", 0.0599, 0.25, 0.3746], ["Ca", "4c", 0.2187, 0.25, 0.7105], ["Ca", "4c", 0.3602, 0.25, 0.4361], ["Sb", "4c", 0.3164, 0.25, 0.0124], ["Sb", "4c", 0.4846, 0.25, 0.6769], ["H", "4c", 0.2346, 0.25, 0.2812]]}}, "notes_on_the_results": {"notes": ["The relaxed crystal is itself among the listed phases, one built by analogy with a form of LiCa₃As₂H.", "No moments survive from a start with parallel spins.", "The band gap is indirect, from Γ to a point near k = (0, 0.43, 0). The least direct gap lies at Γ. Here k is in the reciprocal axes of the conventional cell."]}, "run_times": {"relaxation_and_ground_state": ["The learned potential PET-MAD, first guess at the structure, which DFT may not use (28 atoms): 10 s on 4 vCPUs (AMD EPYC).", "r²SCAN single point, 2 runs (28 atoms): 19 s (20 k-points, spin-polarised) and 28 s (72 k-points) on 16 vCPUs (Intel Xeon).", "r²SCAN single point (28 atoms, 12 k-points): 14 s on 4 vCPUs (Intel Xeon).", "r²SCAN relaxation (28 atoms, 20 k-points, 6 steps): 20 s on 16 vCPUs (Intel Xeon).", "r²SCAN single point with band energies, 2 runs (28 atoms, 20 k-points): 21 s (bands at 15 k-points) and 38 s (bands at 46 k-points) on 16 vCPUs (Intel Xeon).", "r²SCAN+SOC single point with band energies (28 atoms, 12 k-points, bands at 11 k-points): 37 s on 16 vCPUs (Intel Xeon).", "Together these used 45 vCPU-minutes."]}}